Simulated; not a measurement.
{"formula": "Tb2O3", "space_group": "Ia-3", "property": "lattice thermal conductivity", "of": {"temperature_K": 300}, "method": {"name": "the phonons' Boltzmann equation with three-phonon, four-phonon and isotope scattering, and wave-like tunnelling between branches, on forces from r²SCAN", "program": "Our DFT code, phono3py 4.13 and FourPhonon 1.3, with our own scripts for the force constants", "known_error": "In our test of r²SCAN near 300 K on 44 crystals that are bonded in three dimensions, it lay typically 13% above single crystals' measured values and 50% above polycrystals', and one in ten was off by a factor of 2."}, "notes": ["The conductivity is a mean over directions, for the perfect lattice as it is at 0 K, whether or not that survives to this temperature.", "The force constants were fitted to the forces in 36 randomly displaced supercells, with Born charges found by perturbation theory in our DFT code with r²SCAN.", "The strongest bonds set the cubic forces' share, which says little of a loosely held atom.", "The carriers' medians are weighted by the heat that each mode carries, and that of the free path needn't be the product of the other two. These medians follow whichever modes still carry the heat, so more scattering can raise them.", "Branches are counted from the lowest at each wavevector.", "The phonons' mesh has 125 wavevectors, and a listed mode's share of the heat is that of all its equivalent wavevectors together. The modes nearest Γ also stand for the longer waves that the mesh misses, so their shares, and those of the lowest frequencies, depend on the mesh.", "Tunnelling between branches is in the conductivity, and is left out of the shares of the heat and of the medians.", "The 4f levels of Tb, which scatter phonons and hold heat in a real crystal, are left out.", "An element's sites are numbered in the order in which the structure lists them.", "Wavevectors q are in the reciprocal axes of the conventional cell.", "Our tests of these vibrations against measurement had no crystal with a partly filled 4f shell in the core.", "The remaining notes are on the crystal's structure and ground state.", "Tb is calculated as trivalent, with its 4f electrons held in the core, so their moment and levels are left out. Its PAW file is pslibrary's, regenerated with an added f projector that was set by agreement with VASP.", "Tb's filled 4f level can really lie above the anions' bands, and narrow the gap greatly.", "The gap in r²SCAN is usually too narrow, unless a real 4f level lies inside it."], "caution": "The crystal's structure or ground state is in some doubt; see the notes after the results.", "structure": {"cell": {"a": 10.676}, "sites": [["Tb", "8a", 0, 0, 0], ["Tb", "24d", 0.2822, 0, 0.25], ["O", "48e", 0.0989, 0.141, 0.6294]], "relaxed_in": "r²SCAN", "starting_structure": "a calculated one from the Materials Project"}, "values": {"conductivity_W_per_m_K": 13, "isotopically_pure_conductivity_W_per_m_K": 13, "conductivity_in_100_nm_grains_W_per_m_K": 5.8, "frequency_below_which_heat_is_carried_in_100_nm_grains_cm-1": {"50%": 71, "90%": 144}, "percent_of_heat_by_the_lowest_three_branches_in_100_nm_grains": 51, "lattice_thermal_diffusivity_mm2_per_s": 5.6, "isochoric_heat_capacity_MJ_per_m3_K": 2.23, "heat_carriers": {"median_free_path_nm": 150, "median_speed_km_per_s": 2.6, "median_lifetime_ps": 49, "percent_of_heat_capacity_that_carries_half_the_heat": 0.63}, "frequency_below_which_heat_is_carried_cm-1": {"50%": 47, "90%": 112}, "percent_of_heat_by_frequency_cm-1": {"0 to 40": 26, "40 to 60": 40, "60 to 80": 12, "80 to 100": 10, "100 to 120": 4, "120 to 140": 4, "140 to 160": 2, "over 160": 3}, "percent_of_heat_by_branch": {"1": 29, "2": 22, "3": 23, "4": 1, "5": 1, "6": 6, "7 to 120": 17}, "modes_that_carry_the_most_heat": [{"branch": 3, "at": "q = (1/5, 1/5, 0)", "equivalent_wavevectors": 12, "frequency_cm-1": 48, "speed_km_per_s": 5.3, "lifetime_ps": 57, "percent_of_heat": 15.6}, {"branch": 1, "at": "q = (1/5, 1/5, 0)", "equivalent_wavevectors": 12, "frequency_cm-1": 23, "speed_km_per_s": 2.5, "lifetime_ps": 210, "percent_of_heat": 13.3}, {"branch": 2, "at": "q = (1/5, 1/5, 0)", "equivalent_wavevectors": 12, "frequency_cm-1": 27, "speed_km_per_s": 3.0, "lifetime_ps": 91, "percent_of_heat": 8.4}, {"branch": 1, "at": "q = (2/5, 1/5, 1/5)", "equivalent_wavevectors": 24, "frequency_cm-1": 41, "speed_km_per_s": 2.6, "lifetime_ps": 61, "percent_of_heat": 6.3}, {"branch": 3, "at": "q = (2/5, 0, 0)", "equivalent_wavevectors": 6, "frequency_cm-1": 65, "speed_km_per_s": 5.0, "lifetime_ps": 48, "percent_of_heat": 5.0}, {"branch": 6, "at": "q = (2/5, 1/5, 1/5)", "equivalent_wavevectors": 24, "frequency_cm-1": 81, "speed_km_per_s": 4.1, "lifetime_ps": 20, "percent_of_heat": 4.9}, {"branch": 2, "at": "q = (2/5, 1/5, 1/5)", "equivalent_wavevectors": 24, "frequency_cm-1": 42, "speed_km_per_s": 2.5, "lifetime_ps": 49, "percent_of_heat": 4.7}, {"branch": 1, "at": "q = (2/5, 2/5, 0)", "equivalent_wavevectors": 12, "frequency_cm-1": 44, "speed_km_per_s": 2.3, "lifetime_ps": 62, "percent_of_heat": 2.2}], "heat_capacity_weighted_anharmonic_linewidth_percent_of_frequency": 1.4, "cubic_forces_at_classical_thermal_displacements_percent_of_harmonic": 15, "four_phonon_percent_of_heat_carrying_phonons_scattering": 2, "tunnelling_percent_of_conductivity": 6}, "ground_state": {"method": "r²SCAN", "program": "our DFT code", "energy_above_hull_meV_per_atom": 0, "magnetic_order_without_4f_moments": "none"}, "notes_on_the_results": {"notes": ["The conductivity would be 2% higher without four-phonon scattering, and 1% higher in the relaxation-time approximation.", "Our own correction for the longest sound waves, which phono3py's mesh samples poorly, gives 19% of the conductivity.", "The grains' walls are taken to scatter every phonon. The conductivity in grains includes 0.75 W/(m K) of tunnelling, which was calculated again with the walls' scattering added to the modes' widths.", "Tunnelling isn't calculated again for the mean values without four-phonon scattering and with one isotope of each element, but is held at 0.76 W/(m K).", "By the fitted force constants, the lowest optical mode at Γ is 82 cm⁻¹, with 96% of its kinetic energy on Tb (71% on Tb1 and 25% on Tb2); and the lowest mode of the waves that double the cell, at N, is 54 cm⁻¹, moving the atoms mostly across the wavevector, with 90% of its kinetic energy on Tb (64% on Tb2 and 26% on Tb1) and 10% on O. A mode can be low because its atoms are heavy, so these shares needn't show which atom is held most loosely.", "A separate calculation of its harmonic spectrum, by frozen waves, found no imaginary mode at its own wavevectors.", "The remaining notes are on the crystal's structure and ground state.", "Only estimates put some other structures of this formula higher, so one may still be lower. They rest partly on a stored DFT result in VASP's r²SCAN+rVV10, shifted by a fit to the scale of our DFT code's r²SCAN, and partly on a structure that a learned potential relaxed, and DFT didn't."]}, "run_times": {"this_property": ["Drawing of randomly displaced supercells: 4 s on 4 vCPUs (AMD EPYC).", "Our DFT code, r²SCAN single point, 40 runs: from 12 s (120 atoms, 2 k-points) to 64 s (200 atoms, 4 k-points) on 16 vCPUs, summing to 22 min.", "Our DFT code, r²SCAN DFPT permittivity and Born charges with their ground state (40 atoms, 3×3×3 k-mesh): 94 s on 16 vCPUs (AMD EPYC).", "phono3py and FourPhonon, phonon Boltzmann transport with three-phonon scattering and randomly sampled four-phonon processes, after a fit of force constants to given forces (40 atoms, 125 three-phonon q-points): 5.3 min on 16 vCPUs (Intel Xeon).", "Together these used 7.8 vCPU-hours."]}}